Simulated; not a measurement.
{"material": "amorphous Ti₆₀Sc₂₆Si₁₄ oxide", "family": "amorphous high-κ oxides", "design": {"base": "Ti", "second": "Si", "second_percent": 14, "third": "Sc", "third_percent": 26, "fourth": null, "fourth_percent": 0, "nitrogen": 0}, "nominal_atomic_percent": {"O": 65.16, "Sc": 9.06, "Si": 4.88, "Ti": 20.91}, "method": "One cell of this glass, which learned potentials quenched from the melt and DFT then relaxed. One cell's values scatter about the glass's. Springs kept the hot anions from pairing. So fast a quench leaves more disorder than a real glass has, and the composition may really crystallise or unmix. VASP then calculated the cells in r²SCAN+rVV10 at one k-point, without spin. A cell counts as relaxed if no force is over 0.15 eV/Å. A learned potential proposes how the ions follow a strain or a field, and directions in which it slides are pinned. That can leave one cell's modulus a fifth too high. The moduli are Voigt's averages, an upper bound. Neighbours are counted within 1.32 times the cation's usual distance to its three nearest anions, and their means are over the cations. The mean bond length averages each kind of bond's median. The formation energy is from the elements' crystals and molecules, whose runs had their own cutoff and k-meshes, with no correction. The electrons' responses are plain r²SCAN's. The spectrum is of independent electrons on a finer mesh, with the empty bands raised by HSE06's shift. Tauc's line is fitted where α is 30,000 to 200,000 per cm, and no gap is given where it ends well below the cells' lowest transitions. The index is at 633 nm, from ε∞ in a finite field, with that spectrum's dispersion.", "check_against_measurements": {"summary": "Against measurements on dense films and bulk glasses of oxides and oxynitrides, this method's mean error, and its root-mean-square error in a change, were: density 1% low and 5% (45 cases); Young's modulus 18% low and 21% (29 cases); index 1% high and 3% (34 cases); dielectric constant κ 3% low and 37% (76 cases); Tauc gap 13% low and 23% (31 cases, and 1 with no value). Over amorphous materials of all sorts, they were 1% high and 2% for 50 bond lengths, and 1% high and 13% for 53 coordination numbers. No formation energy or thermal conductivity was compared.", "properties": {"density": {"bar": "met", "least_change_taken_as_resolved": "12%"}, "Young's modulus": {"bar": "missed, with an error in a change of 21% (23% among films), against a bar of 11% and 64% for predicting no change", "least_change_taken_as_resolved": "26%"}, "refractive index": {"bar": "missed, with an error in a change of 4.1% among films, against a bar of 3.5% and 19% for predicting no change", "least_change_taken_as_resolved": "7%"}, "dielectric constant κ": {"bar": "missed, with an error in a change of 37% (45% among films), against a bar of 15% and 90% for predicting no change", "least_change_taken_as_resolved": "57%"}, "Tauc gap": {"bar": "missed, with an error in a change of 23%, against a bar of 9% and 39% for predicting no change", "least_change_taken_as_resolved": "26%"}, "mean bond length": {"bar": "missed, with an error in a change of 2.7% among films, against a bar of 2% and 22% for predicting no change", "least_change_taken_as_resolved": "4%"}, "mean coordination number": {"bar": "missed, with an error in a change of 13% (15% among films), against a bar of 10% and 69% for predicting no change", "least_change_taken_as_resolved": "17%"}}}, "atoms_in_the_cell": {"O": 67, "Sc": 10, "Si": 5, "Ti": 21}, "density_g_per_cm3": 3.638, "youngs_modulus_gpa": 109.807, "mean_coordination": 5.694, "mean_bond_length_angstrom": 1.965, "formation_energy_ev_per_atom": -3.371, "static_dielectric_constant": 19.683, "refractive_index": 2.169, "tauc_gap_ev": 4.426, "bulk_modulus_gpa": 96.115, "shear_modulus_gpa": 41.924, "electronic_dielectric_constant": 4.479, "hse06_gap_between_levels_at_gamma_ev": 4.474, "failures": [], "structure_from_the_learned_potential": {"cubic_cell_side_angstrom": 10.671, "positions_angstrom": {"O": [[6.947, 7.644, 2.835], [2.236, 8.976, 5.631], [0.927, 1.649, 8.157], [4.347, 5.389, 8.142], [2.736, 6.542, 6.071], [0.227, 7.37, 7.132], [0.225, 2.258, 0.025], [4.999, 5.121, 5.769], [6.935, 5.166, 3.857], [10.604, 9.974, 5.027], [1.709, 1.309, 4.692], [4.154, 2.303, 4.421], [5.602, 9.411, 1.049], [9.214, 2.667, 8.645], [9.216, 6.205, 2.56], [1.891, 6.533, 8.74], [3.841, 7.983, 7.88], [1.784, 3.585, 5.298], [9.452, 3.589, 3.466], [3.443, 6.148, 0.8], [3.063, 0.977, 6.625], [1.603, 9.568, 8.12], [10.439, 0.052, 2.409], [5.001, 0.579, 2.634], [8.416, 0.227, 9.873], [7.611, 0.621, 2.071], [10.56, 7.83, 10.187], [5.08, 2.586, 8.742], [10.061, 1.84, 5.696], [8.528, 8.647, 1.339], [6.893, 4.32, 8.516], [0.154, 10.438, 10.253], [4.34, 4.312, 3.003], [7.738, 6.275, 0.41], [6.184, 9.763, 4.185], [6.418, 2.654, 3.174], [10.546, 4.875, 10.201], [0.04, 5.654, 4.741], [5.789, 2.278, 0.758], [8.618, 6.9, 5.295], [3.514, 8.996, 3.138], [2.834, 1.153, 2.01], [2.43, 6.459, 3.414], [0.311, 8.208, 3.099], [8.75, 4.443, 5.951], [3.161, 3.405, 1.079], [0.68, 2.426, 2.521], [3.581, 3.25, 6.775], [8.192, 2.966, 0.9], [6.243, 2.991, 5.94], [5.62, 7.387, 9.879], [0.315, 4.699, 7.559], [8.606, 9.464, 3.893], [6.497, 7.06, 7.114], [3.609, 8.8, 10.395], [8.11, 8.525, 9.184], [2.233, 3.729, 8.97], [1.887, 9.855, 1.193], [7.547, 9.478, 6.514], [4.882, 7.665, 5.085], [5.749, 9.958, 9.086], [2.863, 0.674, 9.97], [0.952, 5.071, 1.964], [7.172, 1.305, 7.917], [7.776, 1.162, 5.165], [9.038, 6.169, 8.255], [9.596, 10.663, 7.468]], "Sc": [[6.948, 8.008, 5.095], [3.698, 6.657, 9.625], [3.157, 1.971, 8.465], [1.169, 0.186, 6.422], [7.26, 6.437, 9.107], [8.287, 2.623, 6.622], [5.857, 1.099, 4.485], [10.137, 3.679, 1.374], [2.317, 4.828, 7.092], [7.016, 2.59, 9.591]], "Si": [[7.101, 2.133, 1.764], [5.25, 8.915, 10.206], [8.049, 7.07, 1.753], [2.902, 2.255, 5.499], [10.215, 9.555, 3.487]], "Ti": [[5.379, 3.863, 7.457], [3.718, 10.09, 1.798], [4.277, 2.454, 2.132], [2.038, 7.979, 7.212], [9.704, 6.097, 6.506], [9.261, 9.174, 10.407], [4.779, 6.796, 6.787], [3.149, 7.825, 4.492], [2.886, 5.028, 1.963], [0.049, 6.41, 9.117], [8.701, 5.088, 4.173], [0.538, 6.401, 3.199], [2.025, 9.837, 9.95], [7.398, 10.211, 8.311], [0.999, 0.972, 1.368], [10.032, 1.007, 8.971], [8.849, 10.511, 5.648], [6.893, 9.65, 2.537], [0.373, 2.671, 4.409], [5.574, 4.123, 4.415], [0.452, 3.521, 9.028]]}}, "structure_relaxed_by_dft": {"cubic_cell_side_angstrom": 10.678, "positions_angstrom": {"O": [[6.936, 7.649, 2.836], [2.231, 8.987, 5.644], [0.941, 1.638, 8.156], [4.344, 5.387, 8.137], [2.741, 6.547, 6.074], [0.227, 7.362, 7.146], [0.229, 2.259, 0.02], [5.006, 5.128, 5.77], [6.933, 5.164, 3.854], [10.61, 10.035, 5.013], [1.711, 1.324, 4.703], [4.17, 2.314, 4.42], [5.574, 9.427, 1.045], [9.229, 2.669, 8.645], [9.221, 6.225, 2.577], [1.892, 6.524, 8.733], [3.844, 7.971, 7.879], [1.807, 3.603, 5.293], [9.474, 3.617, 3.463], [3.452, 6.164, 0.81], [3.079, 0.983, 6.628], [1.609, 9.568, 8.127], [10.422, 0.022, 2.376], [4.998, 0.593, 2.642], [8.437, 0.23, 9.87], [7.604, 0.609, 2.071], [10.572, 7.849, 10.195], [5.083, 2.597, 8.758], [10.066, 1.895, 5.698], [8.527, 8.649, 1.34], [6.907, 4.314, 8.508], [0.163, 10.452, 10.254], [4.342, 4.313, 3.0], [7.742, 6.272, 0.415], [6.186, 9.774, 4.179], [6.435, 2.65, 3.188], [10.563, 4.877, 10.202], [0.046, 5.653, 4.762], [5.79, 2.282, 0.771], [8.617, 6.894, 5.294], [3.515, 9.015, 3.157], [2.83, 1.166, 2.005], [2.438, 6.465, 3.426], [0.326, 8.213, 3.144], [8.747, 4.452, 5.957], [3.162, 3.415, 1.076], [0.668, 2.412, 2.521], [3.588, 3.254, 6.785], [8.202, 2.957, 0.906], [6.246, 2.992, 5.947], [5.62, 7.385, 9.883], [0.306, 4.695, 7.557], [8.605, 9.455, 3.902], [6.509, 7.052, 7.127], [3.594, 8.777, 10.36], [8.128, 8.54, 9.188], [2.23, 3.729, 8.958], [1.894, 9.867, 1.19], [7.55, 9.482, 6.52], [4.89, 7.69, 5.097], [5.759, 9.96, 9.098], [2.888, 0.667, 9.981], [0.958, 5.06, 1.987], [7.18, 1.304, 7.927], [7.778, 1.155, 5.183], [9.044, 6.181, 8.27], [9.608, 0.005, 7.461]], "Sc": [[6.957, 8.023, 5.099], [3.694, 6.634, 9.625], [3.163, 1.972, 8.472], [1.198, 0.179, 6.42], [7.262, 6.435, 9.118], [8.29, 2.626, 6.633], [5.865, 1.097, 4.494], [10.146, 3.681, 1.371], [2.309, 4.828, 7.085], [7.0, 2.586, 9.6]], "Si": [[7.109, 2.129, 1.776], [5.235, 8.912, 10.207], [8.049, 7.073, 1.759], [2.915, 2.263, 5.501], [10.212, 9.56, 3.488]], "Ti": [[5.384, 3.87, 7.454], [3.714, 10.114, 1.816], [4.281, 2.456, 2.13], [2.035, 7.972, 7.226], [9.702, 6.088, 6.515], [9.274, 9.192, 10.419], [4.79, 6.8, 6.787], [3.148, 7.836, 4.505], [2.892, 5.03, 1.963], [0.044, 6.421, 9.126], [8.696, 5.103, 4.179], [0.551, 6.399, 3.22], [2.03, 9.843, 9.957], [7.404, 10.206, 8.316], [0.988, 0.968, 1.37], [10.044, 1.011, 8.975], [8.858, 10.515, 5.662], [6.883, 9.648, 2.529], [0.374, 2.701, 4.415], [5.571, 4.12, 4.415], [0.445, 3.519, 9.025]]}}, "run_times": ["melt and quench on the learned potential PET-MAD-S 1.6 (with VASP's single points, to correct its pressure), 6 runs (98 to 103 atoms): 6,003 to 6,558 s each on 4 vCPUs (AMD EPYC).", "r²SCAN+rVV10 relaxation in VASP, 6 runs (98 to 103 atoms): 325 to 3,846 s each on 16 vCPUs (AMD EPYC, Intel Xeon).", "r²SCAN response to a field in VASP, 4 runs (98 to 103 atoms): 1,005 to 1,539 s each on 16 vCPUs (AMD EPYC, Intel Xeon).", "r²SCAN+rVV10 force constants in VASP, 4 runs (98 to 103 atoms): 677 to 1,040 s each on 16 vCPUs (AMD EPYC, Intel Xeon).", "r²SCAN+rVV10 elastic constants in VASP, 6 runs (98 to 103 atoms): 1,227 to 2,166 s each on 16 vCPUs (AMD EPYC, Intel Xeon).", "HSE06 levels in VASP, 4 runs (98 to 103 atoms): 238 to 382 s each on 16 vCPUs (AMD EPYC, Intel Xeon).", "r²SCAN optical spectrum in VASP, 4 runs (98 to 103 atoms): 496 to 656 s each on 16 vCPUs (AMD EPYC, Intel Xeon)."]}